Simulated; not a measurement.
{"formula": "ScInS3", "space_group": "Cmc2_1", "property": "point defect", "of": {"defect": "S on In's site"}, "method": {"name": "HSE06 supercell at one k-point, with the atoms held where r²SCAN+rVV10 left them after a search in PBEsol, and corrected for its size", "program": "VASP 6.6.1, with our DFT code for the band gap and the permittivities, and pydefect 0.10.1 for the correction", "known_error": "This sort of defect wasn't checked systematically, but donors' levels deeper than 0.1 eV were 0.3 eV from measured ones on average, and anion vacancies' 0.5 eV; it binds localised holes less deeply than our study in r²SCAN, by up to 2 eV in the widest gaps."}, "notes": ["Charges from +3 to −1 were calculated, in a supercell of 50 atoms whose images lie 10.0 Å apart. There, at one mean-value k-point, away from Γ, VASP relaxed 19 defect structures with PBEsol, and then, with r²SCAN+rVV10, the best at each charge that the defect held. A relaxation stops, often at its first step in the second functional, once it is predicted to gain under 4 meV more in the first or 8 meV in the second, and that gain is counted. One that runs out of steps may have up to 50 meV left. The size correction (after Kumagai and Oba) uses a static permittivity of 7.9 to 15.0 by axis.", "Only the nearest neighbours are listed, so longer bonds may be left out.", "The remaining notes are on the crystal's structure and ground state.", "The gap in r²SCAN+rVV10 is typically 20 to 30% too narrow, by our tests."], "caution": "Some of these results are doubtful; see the notes after them.", "values": {"host_band_gap_eV": 2.67, "stable_charges": [1, -1], "further_charges_may_be_stable": true, "transition_levels": [{"charges": "+1/-1", "above_valence_band_eV": 1.12, "below_conduction_band_eV": 1.55}]}, "structure": {"cell": {"a": 3.87, "b": 19.009, "c": 6.332}, "sites": [["Sc", "4a", 0, 0.1698, 0], ["In", "4a", 0, 0.3897, 0.0615], ["S", "4a", 0, 0.0602, 0.7466], ["S", "4a", 0, 0.2738, 0.2669], ["S", "4a", 0, 0.3924, 0.682]], "relaxed_in": "r²SCAN+rVV10", "starting_structure": "a calculated one from the Alexandria database"}, "ground_state": {"method": "r²SCAN+rVV10", "program": "our DFT code", "energy_above_hull_meV_per_atom": 52, "magnetic_order": "none"}, "notes_on_the_results": {"notes": ["VASP then ran HSE06 on four of the defect's structures and on the perfect cell, with the atoms held. Those are the states that were stable in r²SCAN or might become so, and the hybrid hasn't tested any other charge. The valence-band top is the perfect cell's highest level, moved by r²SCAN's step from its k-point to the true top, and the gap of 2.7 eV is HSE06's by our DFT code.", "As the Fermi level rises through the gap, the defect's charge goes from +1 to −1. (+1/−1) lies 1.12 eV above the valence-band top and 1.55 eV below the conduction-band bottom. It takes more than one electron at once, but there the charge 0 lies 0.03 eV higher, so near that a negative U isn't shown.", "Counting from the valence-band top, the study from r²SCAN+rVV10's energies, in the same gap, has (+1/0) unsettled at 0.90 eV; (0/−1) at 1.13 eV. That study's energy at a charge of 0 isn't plain r²SCAN's, whose self-interaction tends to spread a carrier. The trapped hole's energy is taken from its orbital, as calculated in the same structure without that carrier.", "At a charge of +1, it has 3 S at 2.04 to 2.11 Å, where In had 4 S at 2.40 to 2.56 Å (of which 1 S is now 3.04 Å away), and lies 0.6 Å off the site, and 3 S atoms have moved 0.6 to 0.7 Å off their sites. At a charge of −1, it has 2 S at 2.05 to 2.09 Å, where In had 4 S at 2.40 to 2.56 Å (of which 2 S are now 3.24 to 3.39 Å away), and lies 1.3 Å off the site, and 2 S atoms have moved 0.6 to 0.8 Å off their sites.", "With self-interaction taken out, the study in r²SCAN traps a hole 1.13 eV from the valence-band top, at a charge of 0. Methods can differ by half an eV or more on such a carrier, even on one structure.", "HSE06 often makes so wide a gap too narrow, by a few tenths of an eV or, in the widest, by over 2 eV, so levels may lie further from one edge or both than is given, and one just inside the true gap may be missed."]}, "run_times": {"this_property": ["Our DFT code, r²SCAN single point, 2 runs (10 atoms): 6 s (36 k-points) and 12 s (200 k-points) on 4 vCPUs (AMD EPYC).", "Our DFT code, r²SCAN single point with band energies, 2 runs (10 atoms, 36 k-points): 6 s (bands at 14 k-points) and 23 s (bands at 62 k-points) on 4 vCPUs (AMD EPYC).", "Our DFT code, HSE06 single point with band energies (10 atoms, 36 k-points, bands at 1 k-point): 43 s on 16 vCPUs (AMD EPYC).", "Our DFT code, r²SCAN single point with band energies (10 atoms, 135 k-points, bands at 4 k-points): 14 s on 4 vCPUs (AMD EPYC).", "Our DFT code, r²SCAN DFPT Γ-point phonons, permittivity and Born charges with their ground state (10 atoms, 60 k-points, further k-points of its own for the field's response): 54 s on 16 vCPUs (AMD EPYC).", "pydefect, finite-size charge corrections, 27 runs: 2 to 4 s each on 4 vCPUs (AMD EPYC), summing to 66 s.", "Its runs, timed or not, include those on the perfect crystal, and the semilocal search for the defect's structures."]}}